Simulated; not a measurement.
{"formula": "RbDy(SeO4)2", "space_group": "P-3", "property": "band gap", "method": {"name": "HSE06, without phonons or spin–orbit coupling", "program": "our DFT code"}, "notes": ["Real 4f levels can lie within the gap, and absorb light below it.", "The remaining notes are on the crystal's structure and ground state.", "Dy is calculated as trivalent, with its 4f electrons held in the core, so their moment and levels are left out. Its PAW file is pslibrary's, regenerated with an added f projector that was set by agreement with VASP."], "structure": {"cell": {"a": 5.408, "c": 8.444}, "sites": [["Rb", "1a", 0, 0, 0], ["Dy", "1b", 0, 0, 0.5], ["Se", "2d", "1/3", "2/3", 0.2668], ["O", "2d", "1/3", "2/3", 0.0758], ["O", "6g", 0.0793, 0.3574, 0.3359]], "relaxed_in": "r²SCAN", "starting_structure": "a calculated one from the Alexandria database"}, "values": {"band_gap_eV": 6.16, "gap_type": "direct", "valence_top_at": "Γ", "conduction_bottom_at": "Γ", "least_direct_gap_eV": 6.16}, "ground_state": {"method": "r²SCAN", "program": "our DFT code", "energy_above_hull_meV_per_atom": 0, "band_gap_eV": 4.88, "magnetic_order_without_4f_moments": "none"}, "notes_on_the_results": {"on_the_method": {"known_error": "In our tests on 19 crystals other than halides to which it gave over 6 eV, HSE06 missed the measured gap, mostly an edge of absorption, by 0.65 eV on average, and was usually too narrow."}}, "run_times": {"this_property": ["Our DFT code, HSE06 single point with band energies (12 atoms, 24 k-points, bands at 1 k-point): 30 s on 16 vCPUs (Intel Xeon)."]}}